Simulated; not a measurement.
{"property": "adsorption energy", "adsorbate": "H2O2", "adsorbate_name": "hydrogen peroxide", "adsorbate_formula": "H2O2", "surface": "a free sheet of graphene", "series": ["Adsorption of oxidants on a free sheet of graphene, changing the oxidant", "Adsorption of H2O2 on layered materials, changing the material"], "definition": "The energy of the slab with one adsorbate, less those of the relaxed clean slab and the free adsorbate, so that a negative one means binding. It has no zero-point, thermal or spin–orbit term.", "method": "Plane-wave PAW DFT, with a dipole correction and Gaussian smearing of 0.2 eV, extrapolated to none. r²SCAN+rVV10 relaxed the slabs at a cutoff of 570 eV with a shifted 3×3 mesh. rev-vdW-DF2 and RPBE-D3 are self-consistent single points on those structures, at 510 eV. D3 is the dftd3 library's, with zero damping for RPBE. The free adsorbate is in a box, at Γ with 0.01 eV of smearing. The DFT code's cutoffs are the middle of a smooth edge, and its single points have its search for lower electronic states. The slab's runs have no spin.", "slab": "The sheet has the bulk crystal's lattice, and one atom is held so that it can't drift. Its cell has 50 C, and one adsorbate on one side, which is 0.77 per nm².", "search": "The learned potential PET-MAD with D3 and another learned potential proposed poses from 208 starts and 48 further moves. DFT took a few steps in 10 trials, and went on to relax 4. The search was for the whole molecule, and didn't look for its reactions, whose products may lie much lower. Starts were put in contact, so a barrier may lie between the gas and a structure here.", "known_errors": "Against 9 measured energies of hydrocarbons, N₂ and CO on graphite or graphene, r²SCAN+rVV10 passed our check. It missed them by 0.01 eV on average (3% of their mean), and changes between like cases by 0.02 eV (7%). The other methods' errors in the energies were 6% in rev-vdW-DF2 and 6% in RPBE-D3. In 76 adsorptions of molecules on silicon and, less often, its oxide and nitride, mostly weak ones, the mean differences from our values corrected to CCSD(T) were 8% (0.05 eV) for r²SCAN+rVV10, 10% for rev-vdW-DF2, 12% for ωB97M-V, 15% for RPBE-D3 and 17% for HSE06-D3. In 70 random cases, two searches that were at least as thorough as this one differed by over 0.05 eV in five (by up to 1.2 eV, or about 50%), and in a sixth only one of them found a minimum with the molecule whole. So a lower structure is missed in a few per cent or more. In 25 cases, 1.3 to 2 times the area moved the energy by 0.02 eV on average (1%), and 0.19 at most. In 27 cases on nine crystalline faces, a slab half as thick again moved it by 0.01 eV on average (1%) and 0.08 at most, but on rutile TiO₂(110) the thickness moved it by up to 0.3 eV (12%).", "adsorption_energy_eV": {"r²SCAN+rVV10": -0.21, "rev-vdW-DF2": -0.18, "RPBE-D3": -0.18}, "agreement": "The 3 functionals agree on the sign. They span 0.03 eV, or 14% of r²SCAN+rVV10's value.", "in_r²SCAN+rVV10": {"geometry": {"about": "A bond here is a distance within 0.4 Å of the sum of two covalent radii, or 0.3 Å with H.", "binding": "No atom of it is within bonding distance of the surface, and it has no ordinary hydrogen bond.", "pair_that_comes_nearest_to_a_bond_ang": {"adsorbate H to surface C": 2.43}, "height_of_its_lowest_O_over_the_outermost_C_ang": 3.02, "its_most_changed_bonds_free_and_adsorbed_ang": {"O–H": [[0.966, 0.97], [0.965, 0.966]], "O–O": [[1.451, 1.451]]}, "largest_move_in_the_slab_but_for_H_ang": {"C": 0.03}, "shortest_distance_to_its_periodic_images_ang": 10.42}, "parts_of_the_energy_eV": {"straining_the_slab": 0.0, "straining_the_adsorbate": 0.0, "joining_the_two_in_those_shapes": -0.21}, "rVV10's_term_within_the_whole_eV": -0.1, "bader_charges_e": {"net_on_the_adsorbate's_atoms": -0.02}, "dipole_of_the_free_adsorbate_debye": 1.75, "work_function_clean_and_covered_eV": [4.27, 4.4], "vibrations": {"about": "Harmonic and unscaled. The slab is fixed. Modes against the surface are rough, and those under 100 cm⁻¹ aren't listed.", "free_per_cm": [3758, 3757, 1439, 1333, 942, 377], "adsorbed_per_cm": [3750, 3681, 1432, 1336, 941, 403, 131, 107], "change_of_zero_point_energy_on_adsorption_eV": 0.02}, "structure": {"about": "In Å, from the slab's nearest atom, with z along the outward normal.", "cell_ang": [[12.274, 0.0, 0.0], [-6.137, 10.629, 0.0], [0.0, 0.0, 17.0]], "adsorbate": ["O -0.77 -0.83 3.04", "O 0.60 -0.38 3.18", "H -1.21 -0.24 3.66", "H 0.73 0.04 2.32"], "nearest_atoms_of_the_slab": ["C 0.00 0.00 0.00", "C 1.23 0.71 0.01", "C 0.00 -1.42 0.00", "C 2.46 0.00 0.01", "C -1.23 0.71 0.01", "C 1.23 2.13 0.02", "C 1.23 -2.12 0.01", "C 2.46 -1.42 0.01", "C -1.23 -2.12 0.00", "C -2.45 -1.42 0.01", "C -2.45 0.00 0.01", "C -1.23 2.13 0.02", "C 0.00 2.84 0.02", "C 3.68 0.71 0.02"]}}, "orbital_levels_from_the_vacuum_eV": {"about": "An empty level within 1.2 eV of the vacuum is left out.", "r²SCAN+rVV10": {"free_adsorbate": {"highest_filled": -6.84}}}, "runs_below": "They are those on the slab with its adsorbate, and any that ran out of memory. The references' had like inputs, and are left out with their warnings. The first steps were stopped after six on purpose, which the DFT code can call a failure.", "run_times": ["relaxations with a learned potential, and not DFT (54 atoms): 23 s on one shared H100.", "search for poses with the learned potential PET-MAD-S 1.6.0 and D3 (54 atoms): 720 s on 16 vCPUs (AMD EPYC).", "r²SCAN+rVV10 first steps from several poses in the DFT code, 3 runs (54 atoms): 273 to 299 s each on 8 vCPUs (AMD EPYC, Intel Xeon).", "r²SCAN+rVV10 relaxation, 4 runs (54 atoms): 30 to 385 s each on 8 vCPUs (AMD EPYC, Intel Xeon).", "r²SCAN+rVV10 forces at displaced structures, for vibrations, in the DFT code (54 atoms): 1,098 s on 8 vCPUs (Intel Xeon).", "r²SCAN+rVV10 single point, 3 runs (54 atoms): 31 to 122 s each on 8 vCPUs (AMD EPYC, Intel Xeon).", "rev-vdW-DF2 and RPBE single points (54 atoms): 36 s on 8 vCPUs (AMD EPYC)."]}